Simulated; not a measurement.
{"formula": "C18H30CdN4O6S2", "space_group": "P-1", "property": "band gap", "method": {"name": "HSE06, without phonons or spin–orbit coupling, but for the values that name the coupling", "program": "dft", "known_error": "In our tests on 150 semiconductors to which it gave 1 to 4 eV, HSE06 missed the measured gap by 0.3 eV on average, and was up to about 1 eV too narrow in ionic ones."}, "notes": ["Coordinates of k are in the reciprocal axes of the conventional cell."], "values": {"band_gap_eV": 3.91, "gap_type": "indirect, but nearly direct", "valence_top_at": "Γ", "conduction_bottom_at": "zone-boundary point k = (0, 0, 0.5)", "least_direct_gap_eV": 3.93, "least_direct_gap_at": "Γ", "band_gap_with_spin_orbit_eV": 3.91}, "structure": {"cell": {"a": 8.255, "b": 8.385, "c": 8.432, "alpha": 88.03, "beta": 67.4, "gamma": 91.34}, "sites": [["N", "2i", 0.1271, 0.8856, 0.7283], ["N", "2i", 0.2277, 0.188, 0.8467], ["H", "2i", 0.0316, 0.6474, 0.7632], ["H", "2i", 0.0555, 0.9066, 0.6551], ["H", "2i", 0.0727, 0.3811, 0.8456], ["H", "2i", 0.1743, 0.3909, 0.9963], ["H", "2i", 0.1411, 0.5106, 0.4102], ["H", "2i", 0.1727, 0.1919, 0.6262], ["H", "2i", 0.2471, 0.6771, 0.6061], ["H", "2i", 0.2088, 0.6863, 0.8287], ["H", "2i", 0.2382, 0.2321, 0.3515], ["H", "2i", 0.301, 0.4319, 0.7747], ["H", "2i", 0.3324, 0.1629, 0.8781], ["H", "2i", 0.3518, 0.9493, 0.5058], ["H", "2i", 0.3863, 0.9296, 0.7009], ["H", "2i", 0.3998, 0.2158, 0.5846], ["H", "2i", 0.4825, 0.1742, 0.0874], ["Cd", "1a", 0, 0, 0], ["C", "2i", 0.1556, 0.714, 0.7314], ["C", "2i", 0.1923, 0.3577, 0.8672], ["C", "2i", 0.2486, 0.4855, 0.2917], ["C", "2i", 0.2771, 0.1508, 0.6653], ["C", "2i", 0.2971, 0.9736, 0.6426], ["C", "2i", 0.305, 0.3285, 0.2586], ["C", "2i", 0.3289, 0.6084, 0.173], ["C", "2i", 0.4422, 0.296, 0.1095], ["C", "2i", 0.4711, 0.5802, 0.0154], ["O", "2i", 0.1042, 0.7937, 0.3854], ["O", "2i", 0.1987, 0.8518, 0.0764], ["O", "2i", 0.4006, 0.9031, 0.218], ["S", "2i", 0.2513, 0.8056, 0.2195]], "relaxed_in": "r²SCAN+rVV10", "starting_structure": "a measured one from the Crystallography Open Database"}, "ground_state": {"method": "r²SCAN+rVV10", "program": "dft", "energy_above_hull_meV_per_atom": 168, "band_gap_eV": 2.91, "magnetic_order": "none"}, "notes_on_the_results": {"notes": ["Spin–orbit coupling doesn't change the gap in r²SCAN on this structure, and so is taken not to change HSE06's.", "The remaining notes are on the crystal's structure and ground state.", "Its volume ends 5% smaller than in the measured structure from which it began. The calculation leaves out thermal and zero-point expansion."]}, "run_times": {"this_property": ["HSE06 single point with band energies (61 atoms, 3×3×3 k-mesh, bands at 7 k-points): 42 s on 32 vCPUs (AMD EPYC).", "r²SCAN single point, 2 runs (61 atoms): 11 s (3×3×3 k-mesh) and 21 s (80 k-points) on 16 vCPUs (AMD EPYC).", "r²SCAN single point with band energies, 2 runs (61 atoms, 3×3×3 k-mesh): 17 s (bands at 38 k-points) and 34 s (bands at 106 k-points) on 16 vCPUs (AMD EPYC).", "r²SCAN+SOC single point with band energies (61 atoms, 3×3×3 k-mesh, with a search for the band edges over many further k-points): 36 s on 16 vCPUs (AMD EPYC).", "Together these used 54 vCPU-minutes.", "Of these, the runs added for a study of the band edges with spin–orbit coupling (methods run: r²SCAN, r²SCAN+SOC) used 32 vCPU-minutes.", "A calculation may also rest on runs that weren't added for it."]}}